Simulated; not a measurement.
{"formula": "Cs3NbTeS3", "space_group": "R3m", "property": "spin–orbit splittings at the band edges", "method": {"name": "r²SCAN with spin–orbit coupling", "program": "dft", "known_error": "In our tests on 11 semiconductors with no atom heavier than tellurium, r²SCAN's split-off energies were typically 5% under the measured ones (in Carrier and Wei, arXiv:cond-mat/0403409), while its gaps are usually too narrow, and its spin splittings have had only one test against measurement (Sakano et al., arXiv:1205.3005)."}, "notes": ["The bands, and so the gap, were made self-consistent with spin–orbit coupling, with no atom moved.", "Coordinates of k are in the reciprocal axes of the conventional cell.", "The remaining notes are on the crystal's structure and ground state.", "The gap in r²SCAN+rVV10 is typically 20 to 30% too narrow, by our tests.", "With spin–orbit coupling a gap in r²SCAN+rVV10 is usually too narrow, so it needn't be nearer the real one than the gap without."], "structure": {"cell": {"a": 11.181, "c": 8.512}, "sites": [["Cs", "9b", 0.1437, 0.8563, 0], ["Nb", "3a", 0, 0, 0.6184], ["Te", "3a", 0, 0, 0.3032], ["S", "9b", 0.2234, 0.7766, 0.3762]], "relaxed_in": "r²SCAN+rVV10", "starting_structure": "a calculated one from the Open Quantum Materials Database"}, "values": {"r²SCAN_gap_without_the_coupling_eV": 2.55, "r²SCAN_gap_with_the_coupling_eV": 2.4, "valence_top_at": "near k = (0, 0, 0.17)", "conduction_bottom_at": "zone-boundary point k = (0, 1, 0.5)", "valence_spin_splitting_meV": 25, "valence_spin_splitting_coefficient_α_eV_Å": 0.11, "conduction_spin_splitting_meV": 0, "conduction_spin_splitting_coefficient_α_eV_Å": "under 0.05"}, "ground_state": {"method": "r²SCAN+rVV10", "program": "dft", "energy_above_hull_meV_per_atom": 53, "magnetic_order": "none"}, "notes_on_the_results": {"notes": ["Without the coupling, the valence edge at Γ has three levels within 240 meV. With it, the second pair of levels there lies 245 meV lower than the first, and the third 374 meV lower. The closest fit to one threefold level has a split-off energy of 200 meV. That doesn't count as a value, since the fit misses one of the levels by 93 meV.", "Without the coupling, the conduction edge isn't a threefold level that lies clear of the other bands, so it gets no split-off energy.", "Spins at the valence edge: the band's two branches lie 25 meV apart. The edge lies 0.123 Å⁻¹ from Γ, where time reversal makes them meet, and 6.7 meV higher than the band there. Near Γ they part by 2αk, with a linear coefficient α of 0.11 eV Å along [0 0 1] and next to nothing across it. The two branches carry next to no spin.", "Spins at the conduction edge: the band's two branches lie within 1 meV of each other. Near the zone-boundary point k = (0, 1, 0.5) they have no splitting that is linear in k, or one with a coefficient under 0.05 eV Å. The fit gives about 0.033, which is too small to be resolved here."]}, "run_times": {"this_property": ["r²SCAN single point, 2 runs (8 atoms): 8 s (28 k-points) and 16 s (175 k-points) on 4 vCPUs (Intel Xeon).", "r²SCAN single point with band energies, 3 runs (8 atoms, 28 k-points): from 10 s (bands at 7 k-points) to 20 s (bands at 40 k-points) on 4 vCPUs (Intel Xeon), summing to 47 s.", "r²SCAN+SOC single point with band energies (8 atoms, 28 k-points, with a search for the band edges over many further k-points): 28 s on 16 vCPUs (Intel Xeon).", "Together these used 12 vCPU-minutes."]}}